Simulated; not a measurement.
{"formula": "La2Fe2Si2N", "space_group": "C2/m", "property": "magnetic ordering temperature, exchange couplings and magnons", "method": {"name": "r²SCAN linear response, with a classical Monte Carlo", "program": "The DFT code and UppASD 6.0.2"}, "notes": ["The spins are turned slightly, with all the electrons free to relax, and the energy is mapped on E = −Σ J e·e over pairs of unit vectors, so a positive J favours parallel spins.", "The model leaves out anisotropy, which can hold a collinear order against a small gain.", "The Curie–Weiss temperature is much rougher than an ordering temperature, and can have the wrong sign where couplings compete.", "A coupling's neighbours are the number of such pairs that an atom of its first site has, on average.", "The remaining notes are on the crystal's structure and ground state.", "r²SCAN can give a metal moments that are too large, or that the real one lacks, and can choose the wrong order."], "caution": "Some of these results are doubtful; see the notes after them.", "structure": {"cell": {"a": 11.2, "b": 3.996, "c": 7.112, "beta": 126.93}, "sites": [["La", "4i", 0.4461, 0, 0.7051], ["Fe", "4i", 0.1885, 0, 0.0807], ["Si", "4i", 0.1819, 0, 0.7401], ["N", "2a", 0, 0, 0]], "relaxed_in": "r²SCAN", "starting_structure": "a calculated one, made by putting other elements into a structure from the Materials Project or the Crystallography Open Database and relaxing it with the learned potential PET-OMat"}, "values": {"neel_temperature_K": null, "mean_field_temperature_K": null, "curie_weiss_temperature_K": -1110, "model_keeps_the_order": false, "magnon_bandwidth_meV": null, "mean_spins_with_what_they_induce_μB": {"Fe": 2.08}, "chief_couplings": [{"pair": "Fe–Fe", "distance_Å": 3.02, "neighbours": 1, "spins": "opposed", "J_meV": -64.0}, {"pair": "Fe–Fe", "distance_Å": 3.02, "neighbours": 1, "spins": "parallel", "J_meV": 7.1}, {"pair": "Fe–Fe", "distance_Å": 3.65, "neighbours": 1, "spins": "opposed", "J_meV": -119.5}, {"pair": "Fe–Fe", "distance_Å": 4.0, "neighbours": 2, "spins": "opposed", "J_meV": -31.6}, {"pair": "Fe–Fe", "distance_Å": 5.41, "neighbours": 1, "spins": "parallel", "J_meV": 6.7}, {"pair": "Fe–Fe", "distance_Å": 5.41, "neighbours": 1, "spins": "parallel", "J_meV": 4.1}, {"pair": "Fe–Fe", "distance_Å": 5.95, "neighbours": 2, "spins": "parallel", "J_meV": -5.2}, {"pair": "Fe–Fe", "distance_Å": 5.95, "neighbours": 2, "spins": "opposed", "J_meV": -2.7}, {"pair": "Fe–Fe", "distance_Å": 6.17, "neighbours": 2, "spins": "opposed", "J_meV": -1.8}, {"pair": "Fe–Fe", "distance_Å": 6.17, "neighbours": 2, "spins": "parallel", "J_meV": 1.6}, {"pair": "Fe–Fe", "distance_Å": 6.41, "neighbours": 1, "spins": "opposed", "J_meV": -12.1}, {"pair": "Fe–Fe", "distance_Å": 6.41, "neighbours": 1, "spins": "parallel", "J_meV": -9.0}]}, "ground_state": {"method": "r²SCAN", "program": "dft", "energy_above_hull_meV_per_atom": 73, "magnetic_order": "antiferromagnetic"}, "notes_on_the_results": {"notes": ["In this calculation it is a metal.", "All of one atom's couplings add up to: Fe +268 meV. In such a sum each counts as positive where it favours this order. The model fades them out between 12 and 24 Å, and each sum is of the faded ones, though the chief couplings are given whole. Pairs that the crystal's symmetry relates have different couplings in this order, which no Heisenberg model on a rigid lattice would give. One cause may be that the order strains the cell, so that the pairs' lengths differ from those listed by up to 0.07 Å. The couplings are therefore averaged for all but the magnons, and then add up to: Fe +190 meV. In the model, parallel spins lie 238 meV per spin above this order, with the structure held.", "Cooled in UppASD, the model ends in a spiral or canted state, 5.8 meV per spin below this order. That gain is 5.8% of the cooled state's energy. In that state the Fe–Fe pairs at 3.02 Å that are opposed in this order have a mean cosine of 0.00, and the Fe–Fe pairs at 3.02 Å that are parallel in this order have a mean cosine of 0.00.", "In a classical Monte Carlo (UppASD) the cooled state orders at 229 K, against 780 K in mean field. Since that state isn't the collinear order that was calculated, neither of its temperatures is given as a value. Couplings from small turns may not hold so far from the calculated order, so they suggest only that turning some spins would lower it.", "The response is on a k-mesh of 360 points, with a smearing of 0.1 eV.", "A metal's distant couplings converge slowly. In our test on 142 metals of up to 16 atoms, by the force theorem, a k-mesh 1.5 times as fine, with the couplings faded out by 36 Å, changed the mean-field temperature by a median 1%. It changed those stiffnesses and magnon speeds that we would give as values by a median 3%, and one in ten by over 14%, and it reversed the order's stability against small turns in 9 of the metals.", "The remaining notes are on the crystal's structure and ground state.", "In its magnetic order, a distortion strains the crystal by up to 0.3% and shifts atoms by up to 0.03 Å, which is averaged out in the structure that is given."]}, "run_times": {"this_property": ["r²SCAN single point (14 atoms, 72 k-points, spin-polarised, light settings): 6 s on 16 vCPUs (AMD EPYC).", "r²SCAN single point with exchange couplings (14 atoms, 360 k-points, spin-polarised): 13 min on 16 vCPUs (Intel Xeon).", "UppASD, classical Heisenberg Monte Carlo temperature scan with the model's ground state and spin waves (4 spins and 1,820 couplings per cell, supercells of some thousands of spins): 15 min on 2 vCPUs (AMD EPYC).", "Together these used 3.9 vCPU-hours."]}}